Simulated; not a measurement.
{"formula": "MnPO3F·2H2O", "space_group": "P-1", "property": "electric field gradients and quadrupole couplings", "method": {"name": "r²SCAN+U+rVV10 (U = 1.7 eV on Mn)", "program": "dft", "known_error": "In our tests on 74 crystals, none a known magnet or with a U, 83 quadrupole couplings lay typically 10% from the measured ones, but small ones can be far off, and in four salts with nearly degenerate d orbitals Fe's Mössbauer splittings were mostly 1.6 to 3 times too large."}, "notes": ["The gradients are for atoms at rest. Vzz is the tensor's principal value of largest size. A coupling is the size of eQVzz/h, for the isotope's tabulated quadrupole moment Q (Stone, IAEA, INDC(NDS)-0833, 2021). A site's number counts its element's sites in the structure's order.", "The gradients are those of the magnetic state, whose order, uneven filling of the orbitals or slight distortion can give a site a gradient or an asymmetry that the structure's symmetry forbids. Where it makes a site's atoms differ, the largest is given. An NQR line leaves out the hyperfine field of that order, which would split it.", "Our tests had no ²H. Where water or a CH₃, NH₃ or NH₄ group turns, a measured coupling is an average, and can be far smaller.", "The remaining notes are on the crystal's structure and ground state.", "In our tests on oxides of divalent Mn or Ni, the gap in r²SCAN with a U was mostly too narrow, by up to 1.8 eV.", "r²SCAN+U+rVV10 can choose the wrong magnetic order, or give one to a crystal that really has none."], "structure": {"cell": {"a": 5.436, "b": 5.663, "c": 7.891, "alpha": 80.63, "beta": 75.77, "gamma": 71.15}, "sites": [["Mn", "2i", 0.0288, 0.2987, 0.1799], ["H", "2i", 0.2223, 0.5768, 0.4689], ["H", "2i", 0.2334, 0.8397, 0.4803], ["H", "2i", 0.2843, 0.6687, 0.185], ["H", "2i", 0.4691, 0.3926, 0.1965], ["P", "2i", 0.3524, 0.0859, 0.7992], ["O", "2i", 0.1967, 0.6947, 0.5536], ["O", "2i", 0.2057, 0.316, 0.8995], ["O", "2i", 0.2549, 0.86, 0.8679], ["O", "2i", 0.2855, 0.499, 0.2343], ["O", "2i", 0.3482, 0.9725, 0.2346], ["F", "2i", 0.2793, 0.1687, 0.6117]], "relaxed_in": "r²SCAN+U+rVV10 (U = 1.7 eV on Mn)", "starting_structure": "a calculated one from the Materials Project"}, "values": {"sites": {"Mn": {"Vzz_1e21_V_per_m2": 1.46, "asymmetry": 0.57, "Vzz_axis": "at 71° to its shortest bond (to O)", "isotope": "55Mn", "quadrupole_coupling_size_MHz": 11.7, "highest_NQR_line_MHz": 3.31}, "H1": {"Vzz_1e21_V_per_m2": 3.66, "asymmetry": 0.13, "isotope": "2H", "quadrupole_coupling_size_MHz": 0.253, "highest_NQR_line_MHz": 0.198}, "H2": {"Vzz_1e21_V_per_m2": 3.89, "asymmetry": 0.11, "isotope": "2H", "quadrupole_coupling_size_MHz": 0.269, "highest_NQR_line_MHz": 0.209}, "H3": {"Vzz_1e21_V_per_m2": 3.75, "asymmetry": 0.12, "isotope": "2H", "quadrupole_coupling_size_MHz": 0.259, "highest_NQR_line_MHz": 0.202}, "H4": {"Vzz_1e21_V_per_m2": 3.22, "asymmetry": 0.14, "isotope": "2H", "quadrupole_coupling_size_MHz": 0.222, "highest_NQR_line_MHz": 0.175}, "P": {"Vzz_1e21_V_per_m2": 7.52, "asymmetry": 0.07}, "O1": {"Vzz_1e21_V_per_m2": -15.1, "asymmetry": 0.64, "isotope": "17O", "quadrupole_coupling_size_MHz": 9.36, "highest_NQR_line_MHz": 2.63}, "O2": {"Vzz_1e21_V_per_m2": 9.02, "asymmetry": 0.47, "isotope": "17O", "quadrupole_coupling_size_MHz": 5.58, "highest_NQR_line_MHz": 1.61}, "O3": {"Vzz_1e21_V_per_m2": 8.81, "asymmetry": 0.18, "isotope": "17O", "quadrupole_coupling_size_MHz": 5.45, "highest_NQR_line_MHz": 1.63}, "O4": {"Vzz_1e21_V_per_m2": -12.8, "asymmetry": 0.79, "isotope": "17O", "quadrupole_coupling_size_MHz": 7.9, "highest_NQR_line_MHz": 2.16}, "O5": {"Vzz_1e21_V_per_m2": 8.92, "asymmetry": 0.18, "isotope": "17O", "quadrupole_coupling_size_MHz": 5.52, "highest_NQR_line_MHz": 1.65}, "F": {"Vzz_1e21_V_per_m2": 16.5, "asymmetry": 0.01}}}, "ground_state": {"method": "r²SCAN+U+rVV10", "program": "dft", "energy_above_hull_meV_per_atom": 10, "magnetic_order": "antiferromagnetic"}, "notes_on_the_results": {"notes": ["By Löwdin's projections, Mn's d orbitals hold 5.19 electrons, and dxy + dx²−y² − (dxz + dyz)/2 − dz² is +0.01, with z along the axis of Vzz. These counts move charge from anions to cations, so they compare only between sites with like neighbours, and to about 0.03 electron. A positive imbalance makes Vzz more positive, but uneven p orbitals, which aren't counted, often outweigh it."]}, "run_times": {"this_property": ["r²SCAN+U+rVV10 single point with electric field gradients (48 atoms, 105 k-points, spin-polarised): 77 s on 16 vCPUs (AMD EPYC).", "r²SCAN+U+rVV10 single point (48 atoms, 105 k-points, spin-polarised): 1.8 min on 16 vCPUs (AMD EPYC).", "Together these used 49 vCPU-minutes."]}}